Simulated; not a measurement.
{"formula": "Cu2SiS3", "space_group": "Cmc2_1", "property": "surface energy and band edges", "of": {"face": "(0 1 0)", "termination": "Cu2SiS3, with Cu2SiS3 at 1.05 Å beneath it as cut"}, "method": {"name": "r²SCAN on a slab, with HSE06 for the band edges that are marked so", "program": "dft", "known_error": "In our tests on ten faces, ionisation energies were on average 0.4 eV off in HSE06 and 0.8 in r²SCAN, and up to 1.1 and 1.7 too low (MgO), and seven faces' affinities 0.3 and 0.4 eV off on average, and up to 0.9 and 1.2; the surface energy is untested."}, "notes": ["The band edges are the crystal's own, and leave out the face's states in the gap.", "The cut breaks 6.1 Cu–S (2.29 Å) and 3.0 Si–S (2.20 Å) bonds per nm², for the two new faces together.", "The slab is bare and stoichiometric. A learned potential (PET-OMat) chose its cut and starting positions, from which r²SCAN relaxed it, with its middle held. A reconstruction may have been missed.", "The remaining notes are on the crystal's structure and ground state.", "r²SCAN puts Cu's and Ag's filled d levels too high, so such a compound's gap is typically 0.6 to 1.1 eV too narrow, and can close."], "values": {"surface_energy_J_per_m2": 0.4, "ionisation_energy_eV": 5.27, "electron_affinity_eV": 3.72, "ionisation_energy_hse06_eV": 5.92, "electron_affinity_hse06_eV": 3.53, "gap_at_face_eV": 1.34, "empty_surface_states_below_conduction_bottom_eV": 0.2, "tensile_surface_stress_averaged_over_directions_N_per_m": -0.1, "outer_atoms_move_out_from_slab_middle_A": {"S": 0.11, "Si": -0.74, "Cu": -0.61}}, "structure": {"cell": {"a": 10.91, "b": 6.352, "c": 6.043}, "sites": [["Cu", "8b", 0.1614, 0.1637, 0], ["Si", "4a", 0, 0.3309, 0.4711], ["S", "4a", 0, 0.3449, 0.8428], ["S", "8b", 0.1616, 0.1771, 0.3749]], "relaxed_in": "r²SCAN", "starting_structure": "a calculated one from the Materials Project", "slab": {"atoms": 72, "thickness_A": 19.1, "surface_cell": {"a": 6.04, "b": 10.91, "gamma": 90.0}}}, "ground_state": {"method": "r²SCAN", "program": "dft", "energy_above_hull_meV_per_atom": 8, "magnetic_order": "none"}, "run_times": {"this_property": ["The learned potential PET-OMat, first guess at the structure, which DFT may not use (12 atoms): 8 s on 4 vCPUs (Intel Xeon).", "The learned potential PET-OMat, screening and relaxations of candidate slabs, 3 runs (at most 128 atoms): from 30 s (1 face) to 4.4 min (12 faces) on 16 vCPUs (Intel Xeon), summing to 5.7 min.", "r²SCAN relaxation in a fixed cell, 6 runs (cell with vacuum): from 24 s (24 atoms, 9 k-points, 3 steps) to 4.3 min (72 atoms, 6 k-points, 5 steps) on 16 vCPUs, summing to 10 min.", "r²SCAN single point, 10 runs: from 21 s (12 atoms, 64 k-points) to 5.0 min (48 atoms, 8 k-points, cell with vacuum) on 4 vCPUs, summing to 15 min.", "r²SCAN single point, 2 runs (cell with vacuum): 33 s (36 atoms, 16 k-points) and 2.1 min (72 atoms, 8 k-points) on 16 vCPUs (AMD EPYC).", "r²SCAN single point with band energies, 3 runs (cell with vacuum): from 44 s (36 atoms, 16 k-points, bands at 16 k-points) to 3.9 min (72 atoms, 8 k-points, bands at 14 k-points) on 16 vCPUs (AMD EPYC), summing to 5.5 min.", "r²SCAN single point with band energies, 2 runs (12 atoms, bands at 1 k-point): 15 s (36 k-points) and 24 s (60 k-points) on 4 vCPUs.", "HSE06 single point with band energies (12 atoms, 60 k-points, bands at 3 k-points): 1.7 min on 16 vCPUs (AMD EPYC).", "HSE06 single point, 3 runs (4 k-points, cell with vacuum): from 97 s (24 atoms) to 11 min (48 atoms) on 16 vCPUs (AMD EPYC), summing to 16 min.", "Together these used 12 vCPU-hours.", "These runs were for 3 cuts of its faces together."]}}